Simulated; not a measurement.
{"formula": "AsSCl", "space_group": "P2_1/c", "property": "band gap", "method": {"name": "HSE06, without phonons or spin–orbit coupling, but for the values that name the coupling", "program": "dft", "known_error": "In our tests on 150 semiconductors to which it gave 1 to 4 eV, HSE06 missed the measured gap by 0.3 eV on average, and was up to about 1 eV too narrow in ionic ones."}, "notes": ["HSE06's band edges were sought on its k-mesh, at points where the ground state's bands lie at or near their edges, and where its own levels pointed to a narrower gap. So a place that symmetry doesn't fix is usually taken from those bands, and is only rough.", "Coordinates of k are in the reciprocal axes of the conventional cell."], "caution": "The crystal's structure or ground state is in some doubt; see the notes after the results.", "structure": {"cell": {"a": 8.119, "b": 4.12, "c": 11.608, "beta": 130.14}, "sites": [["As", "4e", 0.2248, 0.1682, 0.3669], ["S", "4e", 0.0874, 0.5437, 0.1815], ["Cl", "4e", 0.3432, 0.0233, 0.0696]], "relaxed_in": "r²SCAN+rVV10", "starting_structure": "a calculated one from the Open Quantum Materials Database"}, "values": {"band_gap_eV": 2.97, "gap_type": "indirect", "valence_top_at": "near k = (0, 0.17, 0)", "conduction_bottom_at": "zone-boundary point k = (0.5, 0, 0)", "least_direct_gap_eV": 3.13, "least_direct_gap_at": "zone-boundary point k = (0.5, 0, 0)", "band_gap_with_spin_orbit_eV": 2.96}, "ground_state": {"method": "r²SCAN+rVV10", "program": "dft", "energy_above_hull_meV_per_atom": 6, "band_gap_eV": 2.3, "magnetic_order": "none"}, "notes_on_the_results": {"notes": ["The gap with spin–orbit coupling is HSE06's, less the 0.01 eV that the coupling takes from the gap in r²SCAN on this structure.", "The remaining notes are on the crystal's structure and ground state.", "Learned potentials relaxed some other structures of this formula and put them higher, and DFT didn't calculate them, so one may still be lower."]}, "run_times": {"this_property": ["HSE06 single point with band energies (12 atoms, 36 k-points, bands at 5 k-points): 13 s on 16 vCPUs (Intel Xeon).", "r²SCAN single point, 2 runs (12 atoms): 13 s (36 k-points) and 25 s (140 k-points) on 4 vCPUs (Intel Xeon).", "r²SCAN single point with band energies (12 atoms, 36 k-points, bands at 93 k-points): 6 s on 16 vCPUs (AMD EPYC).", "r²SCAN single point with band energies (12 atoms, 36 k-points, bands at 41 k-points): 12 s on 4 vCPUs (AMD EPYC).", "r²SCAN+SOC single point with band energies (12 atoms, 36 k-points, with a search for the band edges over many further k-points): 16 s on 16 vCPUs (Intel Xeon).", "Together these used 13 vCPU-minutes.", "Of these, the runs added for a study of the band edges with spin–orbit coupling (methods run: r²SCAN, r²SCAN+SOC) used 9.2 vCPU-minutes.", "A calculation may also rest on runs that weren't added for it."]}}